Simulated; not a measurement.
{"formula": "In2SnSb3", "space_group": "Cc", "property": "Mössbauer parameters", "of": {"nucleus": "119Sn"}, "method": {"name": "r²SCAN+rVV10", "program": "dft", "known_error": "In our tests its isomer shifts missed 27 measured ones by 0.12 mm/s on average, and its splittings were typically a quarter off, and too large for tin(II)."}, "notes": ["The parameters are for atoms at rest. Velocities are for the γ ray of 23.87 keV. The splitting has the sign of eQVzz, for the excited level's tabulated quadrupole moment Q of −132 mb (Stone, IAEA, INDC(NDS)-0833, 2021).", "The isomer shift is against CaSnO₃ or SnO₂, from the density at the nucleus by a straight line that is fitted to the measured shifts of 27 sites. How well it ranks similar crystals hasn't been tested.", "Spin–orbit coupling is left out, which can move the gradients at and beside In, Sn and Sb. In our tests it moved some heavy elements' by next to nothing, and Bi's in Bi₂Se₃ by over half.", "Where the asymmetry is near 1, the signs and Vzz's axis say little."], "values": {"sites": {"Sn": {"isomer_shift_mm_per_s": 2.55, "quadrupole_splitting_mm_per_s": 0.26, "Vzz_1e21_V_per_m2": -2.76, "asymmetry": 0.94, "Vzz_axis": "at 17° to its shortest bond (to Sb)"}}}, "structure": {"cell": {"a": 7.862, "b": 13.83, "c": 8.484, "beta": 111.82}, "sites": [["In", "4a", 0, 0.0761, 0], ["In", "4a", 0.0091, 0.2526, 0.5049], ["Sn", "4a", -0.0073, 0.4052, 0.9844], ["Sb", "4a", 0.3892, 0.0759, 0.1161], ["Sb", "4a", 0.3956, 0.2597, 0.6456], ["Sb", "4a", 0.3841, 0.4114, 0.1364]], "relaxed_in": "r²SCAN+rVV10", "starting_structure": "a calculated one from the Alexandria database"}, "ground_state": {"method": "r²SCAN+rVV10", "program": "dft", "energy_above_hull_meV_per_atom": 107, "magnetic_order": "none"}, "notes_on_the_results": {"notes": ["By Löwdin's projections, Sn's valence shell holds 1.57 s and 2.32 p electrons, of which the p orbital along the axis of Vzz holds 0.79 electrons, and the two across it 0.77 each on average. These counts move charge from anions to cations, so they compare only between sites with like neighbours, and to about 0.03 electron. In our tests an imbalance of under 0.2 electron followed the gradient poorly. In a few test crystals an s electron was worth about +3.6 mm/s of shift, and a p electron −0.4."]}, "run_times": {"this_property": ["r²SCAN+rVV10 single point with electric field gradients, 2 runs (12 atoms): 31 s (240 k-points) and 62 s (448 k-points) on 16 vCPUs.", "r²SCAN+rVV10 single point (12 atoms, 240 k-points): 63 s on 16 vCPUs (Intel Xeon).", "Together these used 42 vCPU-minutes."]}}